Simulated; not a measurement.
{"formula": "BaCd2As2", "space_group": "P-3m1", "property": "point defect", "of": {"defect": "O on As's site"}, "method": {"name": "HSE06 supercell at one k-point, with the atoms held where r²SCAN+rVV10 left them after a search in PBEsol, and corrected for its size", "program": "VASP 6.6.1, with our DFT code for the band gap and the permittivities, and pydefect 0.10.1 for the correction"}, "notes": ["Charges from +1 to −1 were calculated, in a supercell of 50 atoms whose images lie 11.0 Å apart. There, at one mean-value k-point, away from Γ, VASP relaxed eleven defect structures with PBEsol, and then, with r²SCAN+rVV10, the best at each charge that the defect held. A relaxation stops, often at its first step in the second functional, once it is predicted to gain under 4 meV more in the first or 8 meV in the second, and that gain is counted. One that runs out of steps may have up to 50 meV left. The size correction (after Kumagai and Oba) uses a static permittivity of 19 to 23 by axis.", "Only the nearest neighbours are listed, so longer bonds may be left out."], "caution": "The crystal's structure or ground state is in some doubt; see the notes after the results.", "structure": {"cell": {"a": 4.521, "c": 7.688}, "sites": [["Ba", "1a", 0, 0, 0], ["Cd", "2d", "1/3", "2/3", 0.3708], ["As", "2d", "1/3", "2/3", 0.7367]], "relaxed_in": "r²SCAN+rVV10", "starting_structure": "a calculated one from the Materials Project"}, "values": {"host_band_gap_eV": 0.98, "stable_charges": [1, -1], "transition_levels": [{"charges": "+1/-1", "above_valence_band_eV": 0.66, "below_conduction_band_eV": 0.33}]}, "ground_state": {"method": "r²SCAN+rVV10", "program": "our DFT code", "energy_above_hull_meV_per_atom": 0, "magnetic_order": "none"}, "notes_on_the_results": {"notes": ["VASP then ran HSE06 on three of the defect's structures and on the perfect cell, with the atoms held. Those are the states that were stable in r²SCAN or might become so, and the hybrid hasn't tested any other charge. The valence-band top is the perfect cell's highest level, moved by r²SCAN's step from its k-point to the true top, and the gap of 1.0 eV is HSE06's by our DFT code.", "As the Fermi level rises through the gap, the defect's charge goes from +1 to −1. (+1/−1) lies 0.66 eV above the valence-band top and 0.33 eV below the conduction-band bottom. It takes more than one electron at once (negative U), and there the charge 0 lies 0.10 eV higher.", "Counting from the valence-band top, the study from r²SCAN+rVV10's energies, in the same gap, has (+1/−1) at 0.53 eV.", "At a charge of +1, it has 3 Ba at 2.52 Å, where As had 4 Cd at 2.74 to 2.81 Å and 3 Ba at 3.30 Å (of which 4 Cd are now 3.51 to 3.70 Å away), and lies 0.9 Å off the site. At a charge of −1, it has 3 Ba at 2.45 Å, where As had 4 Cd at 2.74 to 2.81 Å and 3 Ba at 3.30 Å (of which 4 Cd are now 3.41 to 3.94 Å away), and lies 1.5 Å off the site.", "The remaining notes are on the crystal's structure and ground state.", "Learned potentials relaxed some other structures of this formula and put them higher, and DFT didn't calculate them, so one may still be lower.", "At its size, the gap in r²SCAN+rVV10 is typically 20 to 40% too narrow, by our tests, and can be under half the real one."], "on_the_method": {"known_error": "Twenty donors' levels were 0.13 eV from measured ones on average, but the eight deeper than 0.1 eV were 0.3 off and the worst 1.2."}}, "run_times": {"this_property": ["Our DFT code, r²SCAN single point, 2 runs (5 atoms): 4 s (75 k-points) and 6 s (320 k-points) on 4 vCPUs (AMD EPYC).", "Our DFT code, r²SCAN single point with band energies, 5 runs (5 atoms, 196 k-points): from 5 s (bands at 6 k-points) to 11 s (bands at 118 k-points) on 4 vCPUs (AMD EPYC), summing to 35 s.", "Our DFT code, HSE06 single point with band energies (5 atoms, 144 k-points, bands at 1 k-point): 22 s on 16 vCPUs (AMD EPYC).", "Our DFT code, r²SCAN single point with band energies (5 atoms, 196 k-points, bands at 4 k-points): 13 s on 4 vCPUs (Intel Xeon).", "Our DFT code, r²SCAN DFPT Γ-point phonons, permittivity and Born charges with their ground state (5 atoms, 320 k-points, 845-point k-mesh for the density and further k-points of its own for the field's response): 42 s on 16 vCPUs (AMD EPYC).", "pydefect, finite-size charge corrections, 12 runs: 2 to 3 s each on 4 vCPUs, summing to 26 s.", "Its runs, timed or not, include those on the perfect crystal, and the semilocal search for the defect's structures."]}}